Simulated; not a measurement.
{"formula": "HfTiO4", "space_group": "I4_1/a", "property": "point defect", "of": {"defect": "Dy on Hf's site"}, "method": {"name": "HSE06 supercell at one k-point, with the atoms held where r²SCAN left them after a search in PBEsol, and corrected for its size, with the 4f electrons of Dy held in the core, as many as Dy³⁺ has", "program": "VASP 6.6.1, with our DFT code for the band gap and the permittivities, and pydefect 0.10.1 for the correction", "known_error": "This sort of defect wasn't checked systematically, but donors' levels deeper than 0.1 eV were 0.3 eV from measured ones on average, and anion vacancies' 0.5 eV; any level at which the 4f shell of Dy gains or loses an electron is missing, and so is any charge that needs one; it binds localised holes less deeply than our study in r²SCAN, by up to 2 eV in the widest gaps."}, "notes": ["Charges from +1 to −1 were calculated, in a supercell of 96 atoms whose images lie 9.9 Å apart. There, at one mean-value k-point, away from Γ, VASP relaxed ten defect structures with PBEsol, and then, with r²SCAN, the best at each charge that the defect held. A relaxation stops, often at its first step in the second functional, once it is predicted to gain under 4 meV more in the first or 8 meV in the second, and that gain is counted. One that runs out of steps may have up to 50 meV left. The size correction (after Kumagai and Oba) uses a static permittivity of 16 to 34 by axis.", "VASP then ran HSE06 on three of the defect's structures and on the perfect cell, with the atoms held. Those are the states that were stable in r²SCAN or might become so, and the hybrid hasn't tested any other charge. The valence-band top is the perfect cell's highest level, moved by r²SCAN's step from its k-point to the true top, and the gap of 5.0 eV is HSE06's by our DFT code. These values leave out spin–orbit coupling, which hardly changes the ground state's gap.", "The 4f electrons of Dy are held in the core, so any band edge, level or trapping that they would bring is left out.", "This Dy has no valence electron left to give once the defect's charge is −1, so at +1 the further holes are on the host's atoms. Only the nearest neighbours are listed, so longer bonds may be left out.", "In such a compound of Ti, HSE06's gap may be too wide as well as too narrow, and the levels' depths err with it.", "The remaining notes are on the crystal's structure and ground state.", "In a wide-gap oxide of Ti, V, Nb, Ta, Mo or W, the gap in r²SCAN is typically 0 to 15% below the measured edge of absorption, by our tests."], "caution": "Some of these results are doubtful; see the notes after them.", "structure": {"origin_choice": 2, "cell": {"a": 4.944, "c": 10.421}, "sites": [["Hf", "4a", 0, 0.25, 0.125], ["Ti", "4b", 0, 0.25, 0.625], ["O", "16f", 0.1862, 0.0172, 0.2885]], "relaxed_in": "r²SCAN", "starting_structure": "a calculated one from the Alexandria database"}, "values": {"host_band_gap_eV": 4.97, "stable_charges": null, "transition_levels": [{"charges": "+1/-1", "above_valence_band_eV": null, "below_conduction_band_eV": null}]}, "ground_state": {"method": "r²SCAN", "program": "our DFT code", "energy_above_hull_meV_per_atom": 19, "magnetic_order": "none"}, "notes_on_the_results": {"notes": ["The study in r²SCAN has these doubts. A hole traps itself beside it by 0.55 eV, and in the perfect crystal by 0.51 eV, so the defect hardly binds it, and the energy and levels at a charge of 0 aren't counted. The hybrid ran only on its structures, so a level beside a charge of 0 isn't settled here either.", "As the Fermi level rises through the gap, the defect's charge seems to go from +1 to −1. (+1/−1) isn't settled, and came out 0.67 eV above the valence-band top and 4.30 eV below the conduction-band bottom. It takes more than one electron at once (negative U), and there the charge 0 lies 0.20 eV higher.", "Counting from the valence-band top, the study from r²SCAN's energies, in the same gap, has (+1/0) at 0.44 eV; (0/−1) at 0.55 eV. That study's energy at a charge of 0 isn't plain r²SCAN's, whose self-interaction tends to spread a carrier. The trapped hole's energy is taken from its orbital, as calculated in the same structure without that carrier. Not all of that study's levels are settled.", "At a charge of −1, it has 8 O at 2.22 to 2.41 Å, where Hf had 8 O at 2.13 to 2.25 Å. At a charge of +1, it has 7 O at 2.20 to 2.41 Å, where Hf had 8 O at 2.13 to 2.25 Å (of which 1 O is now 2.92 Å away), and lies 0.3 Å off the site, and one O atom has moved 1.7 Å off its site, and two O have formed a bond of 1.48 Å.", "At a charge of +1, HSE06 leaves a force of 1.4 eV/Å, net of any in the perfect cell, on an atom, so that state might gain up to some tenths of an eV by relaxing. With self-interaction taken out, the study in r²SCAN traps a hole 0.55 eV from the valence-band top, at a charge of 0. Methods can differ by half an eV or more on such a carrier, even on one structure."]}, "run_times": {"this_property": ["Our DFT code, r²SCAN single point (12 atoms, 75 k-points): 7 s on 4 vCPUs (Intel Xeon).", "Our DFT code, HSE06 single point with band energies (12 atoms, 4×4×4 k-mesh, bands at 3 k-points): 39 s on 16 vCPUs (AMD EPYC).", "Our DFT code, r²SCAN single point with band energies (12 atoms, 147 k-points, bands at 4 k-points): 9 s on 4 vCPUs (AMD EPYC).", "Our DFT code, r²SCAN DFPT Γ-point phonons, permittivity and Born charges with their ground state (12 atoms, 75 k-points, further k-points of its own for the field's response): 19 s on 16 vCPUs (AMD EPYC).", "pydefect, finite-size charge corrections, 21 runs: 2 to 4 s each on 4 vCPUs, summing to 72 s.", "Its runs, timed or not, include those on the perfect crystal, and the semilocal search for the defect's structures."]}}